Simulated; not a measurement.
{"formula": "CdSiAsP", "space_group": "Cc", "property": "point defect", "of": {"defect": "O on As's site"}, "method": {"name": "HSE06 supercell at one k-point, with the atoms held where r²SCAN left them after a search in PBEsol, and corrected for its size", "program": "VASP 6.6.1, with our DFT code for the band gap and the permittivities, and pydefect 0.10.1 for the correction"}, "notes": ["Charges from +1 to −3 were calculated, in a supercell of 48 atoms whose images lie 10.6 Å apart. There, at one mean-value k-point, away from Γ, VASP relaxed 20 defect structures with PBEsol, and then, with r²SCAN, the best at each charge that the defect held. A relaxation stops, often at its first step in the second functional, once it is predicted to gain under 4 meV more in the first or 8 meV in the second, and that gain is counted. One that runs out of steps may have up to 50 meV left. The size correction (after Kumagai and Oba) uses a static permittivity of 12.5 to 13.2 by axis.", "Only the nearest neighbours are listed, so longer bonds may be left out.", "The remaining notes are on the crystal's structure and ground state.", "The gap in r²SCAN is typically 20 to 30% too narrow, by our tests."], "values": {"host_band_gap_eV": 1.82, "stable_charges": [1, -1], "transition_levels": [{"charges": "+1/-1", "above_valence_band_eV": 1.3, "below_conduction_band_eV": 0.52}]}, "structure": {"cell": {"a": 8.217, "b": 8.213, "c": 6.694, "beta": 127.05}, "sites": [["Cd", "4a", 0, 0.1332, 0], ["Si", "4a", 0.0128, 0.38, 0.5], ["As", "4a", 0.1545, 0.1443, 0.7493], ["P", "4a", 0.1121, 0.3991, 0.251]], "relaxed_in": "r²SCAN", "starting_structure": "a calculated one from the Open Quantum Materials Database"}, "ground_state": {"method": "r²SCAN", "program": "our DFT code", "energy_above_hull_meV_per_atom": 3, "magnetic_order": "none"}, "notes_on_the_results": {"notes": ["VASP then ran HSE06 on five of the defect's structures and on the perfect cell, with the atoms held. Those are the states that were stable in r²SCAN or might become so, and the hybrid hasn't tested any other charge. The valence-band top is the perfect cell's highest level, moved by r²SCAN's step from its k-point to the true top, and the gap of 1.8 eV is HSE06's by our DFT code.", "As the Fermi level rises through the gap, the defect's charge goes from +1 to −1. (+1/−1) lies 1.30 eV above the valence-band top and 0.52 eV below the conduction-band bottom. It takes more than one electron at once (negative U), and there the charge 0 lies 0.25 eV higher.", "Counting from the valence-band top, the study from r²SCAN's energies, in the same gap, has (+1/−1) at 1.18 eV.", "At a charge of +1, it has 2 Si at 1.71 Å, where As had 2 Si at 2.36 Å and 2 Cd at 2.65 Å (of which 2 Cd are now 3.52 to 3.67 Å away), and lies 0.8 Å off the site. At a charge of −1, it has 1 Si at 1.62 Å and 2 Cd at 2.30 to 2.37 Å, where As had 2 Si at 2.36 Å and 2 Cd at 2.65 Å (of which 1 Si is now 3.03 Å away), and lies 0.9 Å off the site, and one Cd atom has moved 0.8 Å towards the defect's site."], "on_the_method": {"known_error": "Twenty donors' levels were 0.13 eV from measured ones on average, but the eight deeper than 0.1 eV were 0.3 off and the worst 1.2."}}, "run_times": {"this_property": ["Our DFT code, r²SCAN single point (8 atoms, 60 k-points): 10 s on 4 vCPUs (AMD EPYC).", "Our DFT code, HSE06 single point with band energies (8 atoms, 80 k-points, bands at 4 k-points): 86 s on 16 vCPUs (AMD EPYC).", "Our DFT code, r²SCAN single point with band energies (8 atoms, 5×5×5 k-mesh, bands at 4 k-points): 13 s on 4 vCPUs (AMD EPYC).", "Our DFT code, r²SCAN DFPT Γ-point phonons, permittivity and Born charges with their ground state (8 atoms, 128 k-points, further k-points of its own for the field's response): 90 s on 16 vCPUs (AMD EPYC).", "pydefect, finite-size charge corrections, 25 runs: 2 to 3 s each on 4 vCPUs (AMD EPYC), summing to 53 s.", "Its runs, timed or not, include those on the perfect crystal, and the semilocal search for the defect's structures."]}}